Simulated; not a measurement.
{"formula": "In2TeSe4", "space_group": "I4/m", "property": "point defect", "of": {"defect": "Br on Se's site"}, "method": {"name": "HSE06 supercell at one k-point, with the atoms held where r²SCAN+rVV10 left them after a search in PBEsol, and corrected for its size", "program": "VASP 6.6.1, with our DFT code for the band gap and the permittivities, and pydefect 0.10.1 for the correction", "known_error": "Twenty donors' levels were 0.13 eV from measured ones on average, but the eight deeper than 0.1 eV were 0.3 off and the worst 1.2."}, "notes": ["Charges from +1 to −3 were calculated, in a supercell of 56 atoms whose images lie 12.8 Å apart. There, at one mean-value k-point, away from Γ, VASP relaxed 20 defect structures with PBEsol, and then, with r²SCAN+rVV10, the best at each charge that the defect held. A relaxation stops, often at its first step in the second functional, once it is predicted to gain under 4 meV more in the first or 8 meV in the second, and that gain is counted. One that runs out of steps may have up to 50 meV left. The size correction (after Kumagai and Oba) uses a static permittivity of 10 to 23 by axis.", "Only the nearest neighbours are listed, so longer bonds may be left out.", "The remaining notes are on the crystal's structure and ground state.", "The gap in r²SCAN+rVV10 is typically 20 to 30% too narrow, by our tests."], "structure": {"cell": {"a": 7.566, "c": 6.965}, "sites": [["In", "4d", 0, 0.5, 0.25], ["Te", "2a", 0, 0, 0], ["Se", "8h", 0.1891, 0.3236, 0]], "relaxed_in": "r²SCAN+rVV10", "starting_structure": "a calculated one from the Alexandria database"}, "values": {"host_band_gap_eV": 2.05, "stable_charges": [1, -1], "transition_levels": [{"charges": "+1/-1", "above_valence_band_eV": 1.48, "below_conduction_band_eV": 0.57}]}, "ground_state": {"method": "r²SCAN+rVV10", "program": "our DFT code", "energy_above_hull_meV_per_atom": 0, "magnetic_order": "none"}, "notes_on_the_results": {"notes": ["VASP then ran HSE06 on five of the defect's structures and on the perfect cell, with the atoms held. Those are the states that were stable in r²SCAN or might become so, and the hybrid hasn't tested any other charge. The valence-band top is the perfect cell's highest level, moved by r²SCAN's step from its k-point to the true top, and the gap of 2.1 eV is HSE06's by our DFT code. These values leave out spin–orbit coupling, which hardly changes the ground state's gap.", "As the Fermi level rises through the gap, the defect's charge goes from +1 to −1. (+1/−1) lies 1.48 eV above the valence-band top and 0.57 eV below the conduction-band bottom. It takes more than one electron at once (negative U), and there the charge 0 lies 0.47 eV higher.", "Counting from the valence-band top, the study from r²SCAN+rVV10's energies, in the same gap, has (+1/−1) at 1.40 eV.", "At a charge of +1, it has 2 In at 2.73 Å and 1 Te at 3.18 Å, where Se had 2 In at 2.62 Å and 1 Te at 2.84 Å. At a charge of −1, it has 2 In at 2.81 to 2.91 Å and 2 Se at 3.31 Å, where Se had 2 In at 2.62 Å and 1 Te at 2.84 Å (of which 1 Te is now 3.44 Å away), and lies 1.1 Å off the site, and one Te atom has moved 1.0 Å off its site."]}, "run_times": {"this_property": ["Our DFT code, r²SCAN single point, 2 runs (7 atoms): 5 s (45 k-points) and 33 s (192 k-points) on 4 vCPUs (Intel Xeon Platinum 8488C).", "Our DFT code, r²SCAN single point with band energies, 5 runs (7 atoms): from 5 s (45 k-points, bands at 43 k-points) to 15 s (45 k-points, bands at 57 k-points) on 4 vCPUs, summing to 53 s.", "Our DFT code, HSE06 single point with band energies (7 atoms, 45 k-points, bands at 7 k-points): 72 s on 16 vCPUs (Intel Xeon).", "Our DFT code, r²SCAN DFPT Γ-point phonons, permittivity and Born charges with their ground state (7 atoms, 72 k-points, 6×6×6 k-mesh for the density and further k-points of its own for the field's response): 3.3 min on 4 vCPUs (Intel Xeon Platinum 8375C).", "pydefect, finite-size charge corrections, 32 runs: 2 to 4 s each on 4 vCPUs, summing to 72 s.", "Its runs, timed or not, include those on the perfect crystal, and the semilocal search for the defect's structures."]}}